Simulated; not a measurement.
{"formula": "HfTiCu", "space_group": "I4mm", "property": "orbital make-up of the electronic states", "method": {"name": "r²SCAN, with Löwdin's projections of the states", "program": "our DFT code", "known_error": "In our tests on 61 crystals, our DFT code and VASP agreed within 0.05 eV on a centre and 1 point on a share nine times in ten, but another choice of orbitals often changes a share by 10 to 60% of itself, and typically moves a centre by 0.1 eV, or by 0.3 for an early metal's d and 0.7 for a metal's p."}, "notes": ["Our DFT code projects the states on free atoms' orbitals, made orthogonal by Löwdin's method, and our own script averages over energy, so counts and shares are approximate.", "A shell's centre is the mean energy of the middle 80% of its filled states, over all its element's atoms, and its marks are the means around their 10% and 90% points. Its count includes its share of the bonds, so a formally empty shell has one too.", "Energies are from the Fermi level, and states are counted down to −12 eV, or −17 for Hf 5d and Ti 3d. A shell may have gaps between its marks, so its centre is a mean and needn't be a level. Weight in a distant band can pull a mark far out, and the centre too.", "Densities of states are of both spins, and are converged to about 5%, except beside narrow peaks and in dips. Those at the Fermi level are averaged over about 0.1 eV, so beside a steep edge they take in its tail.", "The rest of the states lies in shells that aren't named, such as most elements' outer s, or in no orbital, as between the atoms. Most metals' empty p shells aren't projected on, so their neighbours' counts and shares take in part of that weight.", "These states are calculated without spin–orbit coupling, which would split Hf 5d."], "caution": "The crystal's structure or ground state is in some doubt; see the notes after the results.", "structure": {"cell": {"a": 3.057, "c": 10.813}, "sites": [["Hf", "2a", 0, 0, 0], ["Ti", "2a", 0, 0, 0.3161], ["Cu", "2a", 0, 0, 0.6737]], "relaxed_in": "r²SCAN", "starting_structure": "a calculated one from the Open Quantum Materials Database"}, "values": {"filled_shells": {"Hf 5d": {"electrons_per_atom": 3.2, "centre_eV": -1.83, "lower_mark_eV": -4.2, "upper_mark_eV": -0.6}, "Ti 3d": {"electrons_per_atom": 2.9, "centre_eV": -1.52, "lower_mark_eV": -3.9, "upper_mark_eV": -0.5}, "Cu 3d": {"electrons_per_atom": 9.6, "centre_eV": -3.58, "lower_mark_eV": -4.2, "upper_mark_eV": -2.6}}, "states_at_the_fermi_level_per_eV_per_atom": 0.49, "mean_states_per_eV_per_atom_in_ranges_from_the_fermi_level": {"−1.5 to 0 eV": 1.01, "−0.3 to 0 eV": 0.4, "0 to 0.3 eV": 0.64, "0 to 1.5 eV": 1.09}, "shares_at_the_fermi_level_percent": {"Ti 3d": 29, "Hf 5d": 28, "Cu 3d": 4, "the rest": 39}, "states_at_the_fermi_level_per_eV_per_atom_of_its_element": {"Hf 5d": 0.41, "Ti 3d": 0.43, "Cu 3d": 0.058}}, "ground_state": {"method": "r²SCAN", "program": "our DFT code", "energy_above_hull_meV_per_atom": 17, "magnetic_order": "none"}, "notes_on_the_results": {"notes": ["Within 1.5 eV of the Fermi level the density of states, per eV and atom and averaged over about 0.1 eV, is highest (2.16) at the upper end of that range. Within 1.5 eV of the Fermi level it is lowest (0.38) at −0.20 eV.", "The remaining notes are on the crystal's structure and ground state.", "Another structure of this formula, one from OQMD in space group P4/nmm, lies 6 meV per atom below the crystal."]}, "run_times": {"this_property": ["Our DFT code, r²SCAN single point with density of states (3 atoms, 12×12×12 k-mesh, 22×22×22 k-mesh for the density of states): 46 s on 4 vCPUs (AMD EPYC)."]}}